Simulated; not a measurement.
{"formula": "Ag4AuAl", "space_group": "Cmmm", "property": "plasma frequency and Fermi velocity", "method": {"name": "r²SCAN", "program": "The DFT code and BoltzTraP2 26.3.1", "known_error": "In our tests on 28 metals, its plasma frequencies missed the measured ones by 13% in the median and were mostly too high, most of all in the magnets Fe and FeSn, at 1.7 and 2.6 times the measured."}, "notes": ["BoltzTraP2 interpolated the bands from 904 irreducible k-points. The sums over the Fermi surface are at 300 K, without spin–orbit coupling. The plasma frequency is Drude's, unscreened. All electrons are taken to have one mean free path λ, which isn't calculated. Correlations that make electrons heavier are left out."], "values": {"plasma_frequency_eV": 7.52, "rms_fermi_velocity_1e5_m_per_s": 11.6, "resistivity_times_mean_free_path_1e-16_ohm_m2": 10.6, "lowest_plasma_frequency_eV": 7.06, "highest_plasma_frequency_eV": 7.92, "resistivity_times_mean_free_path_along_best_axis_1e-16_ohm_m2": 9.59, "resistivity_times_mean_free_path_along_worst_axis_1e-16_ohm_m2": 12.3}, "structure": {"cell": {"a": 3.973, "b": 12.774, "c": 3.989}, "sites": [["Ag", "4i", 0, 0.3333, 0], ["Ag", "4j", 0, 0.1639, 0.5], ["Au", "2a", 0, 0, 0], ["Al", "2c", 0.5, 0, 0.5]], "relaxed_in": "r²SCAN", "starting_structure": "a calculated one from the Alexandria database"}, "ground_state": {"method": "r²SCAN", "program": "dft", "energy_above_hull_meV_per_atom": 56, "magnetic_order": "none"}, "notes_on_the_results": {"notes": ["The plasma frequency is 7.92 eV along a, 7.55 along c and 7.06 along b, with a root mean square of 7.52. On their own k-mesh, these sums have 0.27 states per eV and atom at the Fermi level.", "The resistivity times λ is 9.59 × 10⁻¹⁶ Ω m² along a, 10.2 along c and 12.3 along b, with a harmonic mean of 10.6."]}, "run_times": {"this_property": ["r²SCAN single point with band energies, 3 runs (6 atoms, 400 k-points): from 15 s (bands at 136 k-points) to 21 s (bands at 320 k-points) on 4 vCPUs (AMD EPYC), summing to 57 s.", "r²SCAN single point with band energies, 2 runs (6 atoms, 400 k-points): 7 s (bands at 336 k-points) and 11 s (bands at 904 k-points) on 16 vCPUs (AMD EPYC).", "BoltzTraP2, band interpolation and Boltzmann transport, 3 runs (6 atoms, 4 bands): from 9 s (136 irreducible k-points) to 11 s (904 irreducible k-points) on 4 vCPUs (Intel Xeon), summing to 30 s.", "Together these used 11 vCPU-minutes."]}}